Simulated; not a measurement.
{"formula": "BaCuSi4O10", "space_group": "P4/ncc", "property": "refractive index and optical absorption", "method": {"name": "r²SCAN by independent particles, moved to HSE06's gap, without excitons, local fields, phonons or spin–orbit coupling", "program": "dft", "known_error": "We have no test on magnets, and in our tests on 54 other crystals with direct gaps over 1.2 eV, it missed the refractive index measured below the gap by 3% on average."}, "notes": ["In a magnet one shift for all transitions is crude, and those within an ion's own shell, which colour many such crystals, are missing.", "The onsets share the error of HSE06's gap. In our tests on nine magnetic oxides of copper, HSE06's gap was always wider than the measured one, by 1.4 eV on average.", "The remaining notes are on the crystal's structure and ground state.", "r²SCAN can choose the wrong magnetic order, or give one to a crystal that really has none."], "caution": "Some of these results are doubtful; see the notes after them.", "values": {"refractive_index_at_long_wavelengths": 1.57, "electronic_permittivity": 2.45, "refractive_index_at_589_nm": 1.58, "refractive_index_at_589_nm_by_polarisation": {"across c": 1.58, "along c": 1.56}, "birefringence_at_long_wavelengths": 0.019, "birefringence_at_589_nm": 0.022, "abbe_number": 73, "onset_of_direct_absorption_at_1_per_μm_eV": 5.36, "onset_above_band_gap_eV": 0.68, "onset_of_direct_absorption_at_10_per_μm_eV": 6.28, "direct_absorption_at_589_nm_per_μm": 0, "efficiency_of_an_ideal_solar_cell_0.5_μm_thick_by_direct_absorption_percent": 0.0}, "measured": ["Measured: refractive index 1.633 (effenbergerite, at 589 nm, in the basal plane).", "Measured: refractive index 1.593 (effenbergerite, at 589 nm, along c)."], "structure": {"origin_choice": 2, "cell": {"a": 7.452, "c": 16.291}, "sites": [["Ba", "4b", 0.75, 0.25, 0], ["Cu", "4c", 0.25, 0.25, 0.0954], ["Si", "16g", 0.016, 0.0629, 0.3455], ["O", "8f", 0.527, 0.473, 0.25], ["O", "16g", 0.0006, 0.2218, 0.8637], ["O", "16g", 0.0283, 0.1178, 0.0911]], "relaxed_in": "r²SCAN", "starting_structure": "a measured one from the Crystallography Open Database"}, "ground_state": {"method": "r²SCAN", "program": "dft", "energy_above_hull_meV_per_atom": 4, "magnetic_order": "ferromagnetic", "kind_of_order_is_decided_in_this_method": false}, "notes_on_the_results": {"notes": ["Every transition is moved up by 2.48 eV, which makes the least direct gap 5.36 eV, as in HSE06. The band gap in HSE06 is 4.68 eV, and without a phonon or the flip of a spin nothing is absorbed between the two.", "The transition across r²SCAN's least direct gap, at M, is weak: its Kane energy 2|p|²/m is 0.02 eV, as a mean over polarisations (0.03 across c and 0.00 along c). Several states lie at each end, and the Kane energy is summed over those at one end. The first transition at that point whose mean Kane energy is 1 eV or more lies 1.02 eV higher.", "Some polarisation reaches 1 per μm at 5.36 eV, but from 5.96 to 6.19 eV none does, and only at 7.90 eV do they all. By axis, it is first reached at 5.36 eV across c and 7.90 eV along c. In between, the strongest absorption falls back to 0.00 per μm, at 6.12 eV.", "Up to 12 eV, the mean ε₂, smoothed, has peaks of 0.63 at 6.4 eV, 0.38 at 6.8 eV, 0.56 at 7.4 eV and 0.39 at 8.1 eV.", "A weaker band lies below the main absorption, and the onset at 1 per μm may be either's.", "The remaining notes are on the crystal's structure and ground state.", "The magnetic order is undecided, since the lowest states are too close to rank with confidence.", "Without a U, the gap in r²SCAN of a compound with moments on an open d shell can be several times too narrow."]}, "run_times": {"this_property": ["HSE06 single point with band energies (64 atoms, 8 k-points, bands at 4 k-points, spin-polarised): 1.7 min on 32 vCPUs (AMD EPYC).", "r²SCAN single point with independent-particle optics, 2 runs (64 atoms, 75 k-points, spin-polarised): 2.2 min (1 k-point for the optics, 120 empty bands) and 37 min (212 empty bands) on 16 vCPUs (AMD EPYC).", "Together these used 11 vCPU-hours."]}}